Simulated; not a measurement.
{"formula": "Zr2Co", "space_group": "Pnma", "property": "Bader charges", "method": {"name": "r²SCAN, with Bader's analysis of the density", "program": "our DFT code", "known_error": "In our tests on over 100 crystals, our DFT code's and VASP's mean charges of an element differed by 0.01 e in the median, and by about 0.3 e at most, in perchlorates, where our DFT code's match a calculation with all the electrons."}, "notes": ["Sites are numbered by element in the order of the structure's list, and are given only where an element's atoms differ by 0.05 e or more.", "A Bader charge is not an oxidation state: in a salt it's usually smaller, and in an alloy it also counts how the atoms share the space.", "Our own script averages the atoms' charges, and gives any maximum of the density on a bond between two like atoms of a non-metal or metalloid to those atoms.", "Electrons between the atoms, as in an electride, count as an atom's unless the density has a maximum there.", "The remaining notes are on the crystal's structure and ground state.", "r²SCAN puts the magnetic metals Cr, Fe and Co too low in energy beside many of their compounds, so one that has been made can seem unstable, most of all where that element is among its competing phases."], "values": {"mean_charges_e": {"Zr": 1.11, "Co": -2.22}, "charges_of_unlike_sites_e": {"Zr1": 1.14, "Zr2": 1.08}, "mean_basin_volumes_Å3": {"Zr": 16.4, "Co": 22.9}}, "structure": {"cell": {"a": 6.414, "b": 4.433, "c": 7.833}, "sites": [["Zr", "4c", 0.0128, 0.25, 0.1694], ["Zr", "4c", 0.1474, 0.25, 0.5904], ["Co", "4c", 0.2469, 0.25, 0.919]], "relaxed_in": "r²SCAN", "starting_structure": "a calculated one from the Alexandria database"}, "ground_state": {"method": "r²SCAN", "program": "our DFT code", "energy_above_hull_meV_per_atom": 41, "magnetic_order": "none"}, "run_times": {"this_property": ["Our DFT code, r²SCAN single point with Bader charges (12 atoms, 420 k-points): 23 s on 16 vCPUs (Intel Xeon)."]}}